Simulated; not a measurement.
{"material": "A free film of polar orthorhombic (Pca2₁) ZrO2 with (011) faces, 8 layers of cations thick, at its crystal's own lattice, with 1 × (HF taken up) on each face of the cell", "series": ["A free film of polar orthorhombic (Pca2₁) ZrO2 with (011) faces, 8 layers of cations thick, at its crystal's own lattice, with both faces ended alike. What changes is the ending.", "A free film of a compound in the phase polar orthorhombic (Pca2₁) with (011) faces, 8 layers of cations thick, at its crystal's own lattice, with 1 × (HF taken up) on each face of the cell. What changes is the compound.", "A free film of ZrO2 with faces that come from the fluorite cube's {110}, 8 layers of cations thick, at its crystal's own lattice, with 1 × (HF taken up) on each face of the cell. What changes is the phase and its face.", "A free film of polar orthorhombic (Pca2₁) ZrO2 with (011) faces, 8 layers of cations thick, at its crystal's own lattice, with n × (HF taken up) on each face of the cell. What changes is the number n."], "method": "Plane-wave PAW DFT in VASP 6.6.1, with static nuclei and a 600 eV cutoff, on a neutral periodic film of Zr16O32F2H2 with 14 Å of vacuum and a dipole correction. It was cut from the crystal's r²SCAN+rVV10 structure (indexed on a cell of 5.273, 5.062 and 5.085 Å at 90.0°, 90.0° and 90.0°), with a face of 5.273 × 7.175 Å at 90.0°. Energies are on a 2×1 k-mesh that is shifted off Γ. Levels are on a 2×2 one with Γ, which can miss a band's edge, and so are HSE06's energies, as differences from r²SCAN+rVV10's. One-shot HSE06 is HSE06's energy and levels on r²SCAN+rVV10's orbitals, without self-consistency. There is no vibrational energy, substrate or electrode. The learned potential PET-MAD, with an electrostatic term of ours, relaxed 871 arrangements of a face on 1 cut of the crystal, with the inside held, and then 48 whole films. It also relaxed 1 start made from the forms that like films take at another thickness or strain, in a smaller cell or in a like compound. With steps from PET-MAD, r²SCAN+rVV10 relaxed 4 structures, and this is the lowest that keeps the phase. The others ended +0.14, +0.16 and -0.63 eV from it. No larger cell was searched, and no other phase unless this film or a like one fell into it. Every atom was free, with no symmetry. The other functionals' values are single points on that structure and on its crystal's. By our own marks, a film keeps its phase if at most a twentieth of its middle layers' bonds break, as few are new, and as vectors they lie within 0.35 Å of the crystal's on average. A bond that moves by over 1.2 Å counts as broken.", "known_errors": ["We have no measured energy for this sort of ending.", "The crystals' ionisation energies in HSE06, one-shot or self-consistent, against 9 from photoemission on oxides and GaN: 7% off on average (our mark is 10%), and 3 are too large in size; the changes between them are 71% off (mark 50%), and 24 of 27 go the right way. This missed our marks.", "A search with twice the effort, from another seed, found a lower form, by over 0.02 J/m², in 3 of 34 films with an ending or moved ions that keep their phase. The largest gain was 0.09 J/m², or 8% of their mean surface energy.", "The records give the forms so found, but a film with no such start may have missed as much.", "With hydrogen on the faces, the levels depend on which of several nearly tied arrangements is lowest. In 33 of our first 94 watered films with several forms, those within 0.1 eV of each other differed by over 0.5 eV in the vacuum's step, and by up to 1.9 eV, or 30% of an ionisation energy.", "In PBEsol, Quantum ESPRESSO's energies for each area differ from VASP's by 1.1% on average, in 82 of our bare films.", "On average over the 319 of our bare ZrO2 films that had both, one-shot HSE06 differs from self-consistent HSE06 by 0.2% in the energy for each area, +0.05 eV (+0.6%) in the ionisation energy and +0.12 eV (+2.4%) in the gap."], "doubts": ["Some of these results are doubtful; see the notes after them."], "thickness_at_the_crystal's_density_nm": 1.43, "r²SCAN+rVV10_phase": "Of the 81 bonds that its middle has as cut, it has broken 0, and it has made 1 new. As vectors they lie 0.19 Å from the crystal's. The coordination there is 6.4. So it keeps its phase. It is only metastable, as another film that was found lies 0.63 eV a cell (40 meV per cation) lower in r²SCAN+rVV10, at the same lattice. Of the 81 bonds that that one's middle has as cut, it has broken 9, and it has made 9 new. As vectors they lie 0.58 Å from the crystal's. The coordination there is 6.2. So it has left its phase, as it was cut. Of the compound's crystals that we calculated, each turned and strained to fit, the nearest to its middle is tetragonal (P4₂/nmc), with the atoms a root-mean-square 0.19 Å off, and the next is cubic P-43m (the rhombohedral R3m phase before any strain), at 0.27 Å. That is no close fit.", "energies": {"about": "The film's energy over that of its crystal and the gases, for the area of its two faces, so it's their mean. The cell takes up 2 HF, as free molecules at 0 K.", "excess_energy_J_per_m2": {"r²SCAN+rVV10": 0.853, "r²SCAN": 0.645, "PBEsol": 0.595, "LDA": 0.705, "one-shot HSE06": 0.566, "spread_as_percent_of_the_main_value": 34}, "the_compound's_usual_phase": "monoclinic (P2₁/c)", "the_film's_energy_over_that_phase's_crystal_and_the_gases_meV_per_cation": {"r²SCAN+rVV10": 286.4, "r²SCAN": 240.3, "PBEsol": 227.9, "LDA": 248.1, "one-shot HSE06": 229.5}, "its_own_crystal's_part_of_that_meV_per_cation": {"r²SCAN+rVV10": 34.8, "r²SCAN": 50.0, "PBEsol": 52.3, "LDA": 40.1, "one-shot HSE06": 62.4}, "coverage": "2.64 × (HF taken up) per nm²", "energy_of_the_change_from_the_bare_film_eV": {"for": "each (HF taken up)", "r²SCAN+rVV10": -2.561, "r²SCAN": -2.468, "PBEsol": -2.31, "LDA": -2.591, "one-shot HSE06": -2.364, "methods_agree_on_the_sign": "yes"}}, "r²SCAN+rVV10_stress": {"about": "The film's stress beyond its crystal's, as the mean of its two faces. It's positive where a face would shrink, and x is along the cell's first axis.", "excess_stress_N_per_m": {"xx": -1.04, "yy": 0.65, "xy": -0.13}}, "r²SCAN+rVV10_polarisation": {"the_crystal's_bound_charge_by_formal_charges": "0.91 e on each face of the cell (39 μC/cm²), positive on the bottom", "cations'_mean_shift_against_the_anions_along_x_y_and_the_normal_A": {"in_the_crystal": [0.0, 0.205, -0.204], "in_the_film's_middle": [-0.003, 0.187, -0.059]}, "about_that_shift": "The film's is the crystal's, plus the mean change in each middle cation's offset from the centre of the 8 anions that are its nearest in the unstrained crystal.", "that_shift_in_the_middle_along_the_crystal's_as_percent_of_it": 60}, "levels_eV": {"the_top's_vacuum_over_the_bottom's": {"r²SCAN+rVV10": 1.79, "r²SCAN": 1.8, "PBEsol": 1.64, "LDA": 1.67}, "about_the_edges": "Against the vacuum beside each face. The film's own edges are its last filled and first empty levels, wherever in the film they lie. The crystal's edges are those of the bulk, placed by the mean potential at the middle layers' cations, so they leave out surface states and confinement.", "the_film's_own_edges": {"r²SCAN+rVV10": {"top": {"ionisation_energy": 8.34, "electron_affinity": 4.96}, "bottom": {"ionisation_energy": 6.55, "electron_affinity": 3.16}, "gap": 3.39}, "one-shot HSE06": {"top": {"ionisation_energy": 9.11, "electron_affinity": 4.5}, "bottom": {"ionisation_energy": 7.31, "electron_affinity": 2.7}, "gap": 4.6}}, "the_crystal's_edges": {"r²SCAN+rVV10": {"top": {"ionisation_energy": 8.83, "electron_affinity": 4.44}, "bottom": {"ionisation_energy": 7.03, "electron_affinity": 2.64}, "gap": 4.38}, "one-shot HSE06": {"top": {"ionisation_energy": 9.57, "electron_affinity": 3.97}, "bottom": {"ionisation_energy": 7.77, "electron_affinity": 2.17}, "gap": 5.61}}, "change_in_the_crystal's_ionisation_energy_from_the_bare_film_as_the_faces'_mean": {"r²SCAN+rVV10": 1.74, "one-shot HSE06": 1.73, "methods_agree_on_the_sign": "yes"}}, "r²SCAN+rVV10_structure": {"about": "Coordinations are Hoppe's effective ones, with their weighted bond lengths. An anion's charge is Bader's, with its hydrogens'. A face's anions are those down to 1.2 Å under its outer layer of cations.", "space_group_within_0.05_A": "P1", "its_cut_leaves_two_like_faces": false, "the_crystal": {"coordination": 6.8, "bond_A": 2.148, "bader_charge_e": 2.68, "anions": ["4 O on 3 cations at 2.12 Å, -1.33 e", "4 O on 4 cations at 2.19 Å, -1.35 e"]}, "layers_of_cations_from_the_top": {"coordination": [5.7, 6.3, 6.6, 6.3, 6.4, 6.3, 6.9, 5.7], "bond_A": [2.094, 2.136, 2.134, 2.127, 2.133, 2.127, 2.156, 2.088], "bader_charge_e": [2.68, 2.67, 2.68, 2.68, 2.68, 2.67, 2.68, 2.65]}, "spacings_between_them_A": [1.591, 1.937, 1.698, 1.897, 1.734, 1.978, 1.484], "their_changes_from_the_crystal's_percent": [-11.3, 8.0, -5.4, 5.7, -3.3, 10.3, -17.2], "each_face's_anions_and_any_foreign_ones_inside": {"top": ["1 F on 1 cation at 1.91 Å, -0.69 e", "1 O on 2 cations at 2.03 Å, -1.27 e", "3 O on 3 cations at 2.10 Å, -1.30 e", "1 OH on 2 cations at 2.20 Å, -0.70 e"], "bottom": ["1 F on 1 cation at 1.93 Å, -0.71 e", "3 O on 3 cations at 2.12 Å, -1.31 e", "1 OH on 2 cations at 2.23 Å, -0.72 e"]}, "cell_A": [[5.273, 0.0, 0.0], [0.0, 7.175, 0.0], [0.0, 0.0, 30.4]], "fractional_positions": {"F": "0.5525 0.2420 0.7697; 0.9963 0.9387 0.2303", "H": "0.1563 0.9370 0.7295; 0.5965 0.6315 0.2680", "O": "0.3371 0.9544 0.7231; 0.2752 0.4980 0.7086; 0.8328 0.8952 0.7064; 0.7469 0.4656 0.7005; 0.1418 0.2154 0.6641; 0.6333 0.1551 0.6499; 0.2302 0.7486 0.6486; 0.7260 0.7081 0.6380; 0.3421 0.4695 0.5997; 0.8566 0.3990 0.5922; 0.2690 0.0015 0.5885; 0.7718 0.9668 0.5827; 0.1470 0.7219 0.5415; 0.6481 0.6606 0.5310; 0.2241 0.2485 0.5279; 0.7210 0.2165 0.5241; 0.3617 0.9676 0.4841; 0.8661 0.9140 0.4703; 0.2986 0.4997 0.4689; 0.7924 0.4666 0.4664; 0.1480 0.2203 0.4253; 0.6407 0.1540 0.4098; 0.2334 0.7520 0.4089; 0.7274 0.7176 0.4047; 0.8479 0.4139 0.3596; 0.3299 0.4696 0.3567; 0.2773 0.0070 0.3508; 0.7770 0.9613 0.3418; 0.1984 0.7291 0.2995; 0.6983 0.6387 0.2942; 0.2743 0.2440 0.2888; 0.7907 0.2384 0.2883", "Zr": "0.4671 0.2487 0.7085; 0.5315 0.7173 0.6975; 0.0219 0.4887 0.6541; 0.9574 0.9766 0.6473; 0.4633 0.7457 0.5875; 0.5234 0.2283 0.5864; 0.9765 0.4749 0.5318; 0.0237 0.9967 0.5305; 0.4826 0.2381 0.4696; 0.5390 0.7308 0.4679; 0.0356 0.4984 0.4161; 0.9729 0.9838 0.4073; 0.4764 0.7516 0.3511; 0.5494 0.2275 0.3422; 0.0409 0.4644 0.3047; 0.0408 0.0092 0.2909"}}, "notes_on_the_results": {"doubts": ["By formal charges, the crystal's polarisation and any moved ions leave over 11 μC/cm² on each face. So its energy and stress include those of the field and the changed polarisation throughout it, and aren't its faces' own.", "Any faces with which it leaves its phase are passed over, so its faces needn't be those that it has at other thicknesses.", "The bare film that its change counts from is only metastable, 0.37 J/m² over one that has left the phase, in r²SCAN+rVV10.", "No barrier towards the lower film was calculated, so this one may only rest on a shoulder on the way there."]}, "run_times": ["a crystal's r²SCAN+rVV10 relaxation in VASP, with steps from PET-MAD, 10 runs (12 to 24 atoms): 274 to 1,537 s each on 16 vCPUs (AMD EPYC, Intel Xeon).", "a search of the faces with the learned potential PET-MAD, 5 runs (48 to 52 atoms): 338 to 657 s each on 16 vCPUs (AMD EPYC, Intel Xeon).", "a film's r²SCAN+rVV10 relaxation in VASP, with steps from PET-MAD, 10 runs (48 to 52 atoms): 607 to 2,291 s each on 16 vCPUs (AMD EPYC, Intel Xeon).", "relaxations with the learned potential PET-MAD, 3 runs (48 to 52 atoms): 53 to 84 s each on 8 vCPUs (AMD EPYC, Intel Xeon).", "a film's single points in VASP, in r²SCAN+rVV10, r²SCAN, PBEsol and the LDA, with Bader's charges by critic2, 2 runs (48 to 52 atoms): 622 to 1,007 s each on 16 vCPUs (AMD EPYC, Intel Xeon).", "a film's one-shot HSE06 single point in VASP, after one in r²SCAN+rVV10, 2 runs (48 to 52 atoms): 748 to 834 s each on 16 vCPUs (AMD EPYC, Intel Xeon).", "a crystal's single points in VASP, in r²SCAN+rVV10, r²SCAN, PBEsol and the LDA, with Bader's charges by critic2 (12 atoms): 174 s on 8 vCPUs (AMD EPYC).", "a crystal's one-shot HSE06 single point in VASP, after one in r²SCAN+rVV10, 3 runs (12 atoms): 171 to 197 s each on 8 vCPUs (AMD EPYC).", "a crystal's single points in VASP, in r²SCAN+rVV10, r²SCAN, PBEsol and the LDA, with Bader's charges by critic2, 2 runs (12 atoms): 179 to 240 s each on 16 vCPUs (AMD EPYC).", "a film's HSE06 single point in VASP, after one in r²SCAN+rVV10 (48 atoms): 6,086 s on 32 vCPUs (AMD EPYC).", "a crystal's HSE06 single point in VASP, after one in r²SCAN+rVV10 (12 atoms): 850 s on 32 vCPUs (AMD EPYC).", "a crystal's r²SCAN+rVV10 relaxation in VASP, with steps from PET-MAD, 2 runs (12 atoms): 330 to 446 s each on 8 vCPUs (Intel Xeon).", "a molecule's r²SCAN+rVV10 relaxation in VASP, and its single points in the other functionals (2 atoms): 496 s on 16 vCPUs (AMD EPYC)."]}